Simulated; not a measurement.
{"formula": "HgCl", "space_group": "I4/mmm", "property": "relaxed structure and ground state", "method": {"name": "r²SCAN+rVV10", "program": "dft", "spin_orbit_shift_from": {"band gap": "r²SCAN+rVV10+SOC", "formation energy": "r²SCAN+rVV10+SOC"}, "in_general": "The crystal is relaxed with density functional theory in a plane-wave PAW code, using r²SCAN+rVV10, with spin. That is r²SCAN, a meta-GGA functional, with the nonlocal rVV10 term for dispersion forces. DFT starts from a learned potential's guess (PET-MAD or PET-OMat) where that lies near the starting structure, and from the starting structure too where the guess goes far. A few collinear magnetic orders are tried wherever a moment survives, and the relaxation keeps the starting symmetry unless such an order lowers it. All this is at 0 K, for perfectly ordered crystals, without zero-point energy, spin–orbit coupling or a Hubbard U."}, "values": {"volume_Å3_per_atom": 26.79, "density_g_per_cm3": 7.32, "formation_energy_eV_per_atom": -0.738, "cohesive_energy_eV_per_atom": 1.77, "band_gap_eV": 2.67, "least_direct_gap_eV": 3.36, "formation_energy_with_spin_orbit_eV_per_atom": -0.729, "band_gap_with_spin_orbit_eV": 2.67, "magnetic_order": "none"}, "structure": {"cell": {"a": 4.411, "c": 11.014}, "sites": [["Hg", "4e", 0, 0, 0.1161], ["Cl", "4e", 0, 0, 0.3389]], "relaxed_in": "r²SCAN+rVV10", "starting_structure": "a measured one from the Crystallography Open Database", "before_relaxation": {"space_group": "I4/mmm", "cell": {"a": 4.479, "c": 10.905}, "sites": [["Hg", "4e", 0, 0, 0.119], ["Cl", "4e", 0, 0, 0.3356]]}}, "measured": ["Measured at an unlisted temperature: a = 4.479 Å and c = 10.905 Å (Calos et al., Zeitschrift für Kristallographie 187, 305, 1989; COD 9008395). The relaxed volume is 2.0% smaller. In the measured cell, the relaxed fractional coordinates put every atom within 0.04 Å of its measured place. One Hg atom's nearest Cl in the measured crystal lies at 2.36 Å, and in the relaxed one those two lie 2.45 Å apart. Either the calculation or the measurement may be at fault, since published coordinates are often much less sure than the cell."], "notes_on_the_results": {"notes": ["Relaxed HgCl: space group I4/mmm, 4 atoms in the primitive cell, 26.79 Å³ per atom, 7.32 g/cm³", "Neighbours: Hg has 5 Cl (1 at 2.45 and 4 at 3.16 Å) and 1 Hg at 2.56 Å. Cl has 5 Hg (1 at 2.45 and 4 at 3.16 Å).", "The strongest bonds, judged by their lengths, form separate Hg₂Cl₂ groups, and the shortest contact between those is Hg–Cl at 3.16 Å.", "Formation energy: −0.738 eV per atom, from solid Hg (space group R-3m) and Cl₂ molecules.", "Magnetism: no moments survive from a start with parallel spins.", "Band gap (r²SCAN+rVV10): 2.67 eV, indirect, from the zone-boundary point k = (0.5, 0, 0.5) to a point near k = (0.02, 0.02, 0.64). The least direct gap is 3.36 eV, at a point near k = (0, 0, 0.85). Here k is in the reciprocal axes of the conventional cell.", "Band gap in r²SCAN+rVV10, with spin–orbit coupling: 2.67 eV, against 2.67 eV without it. With it the least direct gap is 3.40 eV.", "In r²SCAN+rVV10 the coupling raises the formation energy by 0.009 eV per atom, to −0.729."]}, "run_times": {"this_calculation": ["r²SCAN+rVV10 single point, 2 runs (4 atoms, 75 k-points): 5 s and 13 s (spin-polarised) on 4 vCPUs (Intel Xeon).", "r²SCAN+rVV10 relaxation, 2 runs (4 atoms): 9 s (400 k-points, 2 steps) and 29 s (75 k-points, 10 steps) on 4 vCPUs (Intel Xeon).", "r²SCAN+rVV10 single point with band energies, 3 runs (4 atoms, 75 k-points): from 4 s (bands at 10 k-points) to 5 s (bands at 21 k-points) on 4 vCPUs (Intel Xeon), summing to 14 s.", "r²SCAN+rVV10+SOC single point with band energies (4 atoms, 75 k-points, bands at 11 k-points): 17 s on 4 vCPUs (Intel Xeon).", "Together these used 5.8 vCPU-minutes."]}}